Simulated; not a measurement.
{"formula": "C9H24Al2N2", "space_group": "P2/c", "property": "band gap", "method": {"name": "HSE06, without phonons or spin–orbit coupling, but for the values that name the coupling", "program": "dft", "known_error": "In our tests on crystals of molecules or rare-gas atoms, HSE06's gap was 2 to 4.6 eV narrower than our G₀W₀'s and 3.8 narrower than one measured band gap, though 0.3 above one edge of absorption."}, "notes": ["HSE06's band edges were sought on its k-mesh, at points where the ground state's bands lie at or near their edges, and where its own levels pointed to a narrower gap. So a place that symmetry doesn't fix is usually taken from those bands, and is only rough.", "Coordinates of k are in the reciprocal axes of the conventional cell."], "structure": {"cell": {"a": 7.598, "b": 7.19, "c": 12.596, "beta": 114.47}, "sites": [["N", "4g", 0.1711, 0.1931, 0.2926], ["H", "4g", 0.0015, 0.0178, 0.8214], ["H", "4g", 0.1652, 0.3259, 0.8196], ["H", "4g", 0.1597, 0.2803, 0.6159], ["H", "4g", 0.1783, 0.0757, 0.5451], ["H", "4g", 0.2214, 0.2166, 0.1412], ["H", "4g", 0.2045, 0.2979, 0.9667], ["H", "4g", 0.2664, 0.4217, 0.2245], ["H", "4g", 0.3465, -0.0031, 0.4163], ["H", "4g", 0.3765, 0.2296, 0.6037], ["H", "4g", 0.3621, 0.0104, 0.7793], ["H", "4g", 0.3847, 0.3982, 0.9316], ["H", "4g", 0.4728, 0.175, 0.3783], ["Al", "4g", 0.1187, 0.3595, 0.4067], ["C", "2e", 0, 0.0704, 0.25], ["C", "4g", 0.165, 0.3063, 0.1906], ["C", "4g", 0.2188, 0.2233, 0.5569], ["C", "4g", 0.2281, 0.3921, 0.9055], ["C", "4g", 0.3492, 0.0811, 0.3451]], "relaxed_in": "r²SCAN+rVV10", "starting_structure": "a measured one from the Crystallography Open Database"}, "values": {"band_gap_eV": 6.28, "gap_type": "indirect, but nearly direct", "valence_top_at": "near k = (0.2, 0, 0.36)", "conduction_bottom_at": "Γ", "least_direct_gap_eV": 6.3, "least_direct_gap_at": "Γ", "band_gap_with_spin_orbit_eV": 6.29}, "ground_state": {"method": "r²SCAN+rVV10", "program": "dft", "energy_above_hull_meV_per_atom": 227, "band_gap_eV": 5.32, "magnetic_order": "none"}, "notes_on_the_results": {"notes": ["The gap with spin–orbit coupling is HSE06's, plus the 0.01 eV that the coupling adds to the gap in r²SCAN on this structure.", "The remaining notes are on the crystal's structure and ground state.", "Its volume ends 7% smaller than in the measured structure from which it began. The calculation leaves out thermal and zero-point expansion."]}, "run_times": {"this_property": ["HSE06 single point with band energies (74 atoms, 12 k-points, bands at 8 k-points): 36 s on 16 vCPUs (Intel Xeon).", "r²SCAN single point, 2 runs (74 atoms): 7 s (18 k-points) and 11 s (60 k-points) on 16 vCPUs (AMD EPYC).", "r²SCAN single point with band energies, 2 runs (74 atoms, 18 k-points): 10 s (bands at 31 k-points) and 19 s (bands at 69 k-points) on 16 vCPUs (AMD EPYC).", "r²SCAN+SOC single point with band energies (74 atoms, 18 k-points, with a search for the band edges over many further k-points): 25 s on 16 vCPUs (AMD EPYC).", "Together these used 29 vCPU-minutes.", "Of these, the runs added for a study of the band edges with spin–orbit coupling (methods run: r²SCAN, r²SCAN+SOC) used 19 vCPU-minutes.", "A calculation may also rest on runs that weren't added for it."]}}